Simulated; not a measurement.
{"material": "amorphous Ge₄₃Si₁₉Te₃₈", "nominal_atomic_percent": {"Ge": 43.0, "Si": 19.0, "Te": 38.0}, "how_its_cells_were_made": "A learned potential (a NEP) cooled 6 melts of about 100 atoms (starting temperature 1200 K) at 0.7 K/ps, under 0.3 GPa, and another, PET-MAD, annealed them. VASP, in r²SCAN+rVV10 without spin, then relaxed each glass's atoms and volume at 0 K. The melts were cooled under a load, which was chosen to bring six trial glasses near their measured densities. So fast a quench leaves more disorder than a real glass has, and the composition may really crystallise or unmix.", "cell": "Number 5 of 6. One cell's values scatter about the glass's.", "atoms_in_the_cell": {"Ge": 43, "Si": 19, "Te": 38}, "structure": {"method": "A learned potential's quench, last relaxed in r²SCAN+rVV10 by our DFT code.", "cubic_cell_side_angstrom": 14.152, "positions_angstrom": {"Ge": [[7.87, 1.36, 1.82], [0.03, 8.71, 3.27], [3.41, 11.01, 12.6], [3.32, 6.88, 5.67], [5.2, 12.46, 9.45], [6.0, 4.3, 8.72], [4.41, 8.72, 7.04], [11.29, 1.93, 1.49], [13.95, 0.64, 7.18], [7.48, 6.08, 7.71], [13.26, 5.44, 9.01], [12.11, 10.36, 2.41], [6.41, 13.86, 13.12], [0.53, 4.56, 0.87], [12.22, 11.33, 5.21], [13.05, 6.47, 3.6], [1.83, 12.19, 5.17], [5.06, 13.63, 3.58], [11.5, 0.05, 7.74], [3.18, 1.54, 10.42], [1.74, 7.36, 11.33], [4.17, 10.43, 10.35], [4.31, 3.44, 7.14], [9.52, 6.06, 9.08], [7.06, 12.77, 11.01], [10.13, 12.86, 13.7], [11.13, 9.41, 0.28], [7.43, 5.85, 5.19], [11.97, 6.61, 11.78], [9.39, 5.09, 3.42], [10.56, 4.38, 1.29], [8.71, 7.47, 2.55], [4.06, 13.22, 13.51], [1.08, 10.78, 13.51], [0.67, 2.47, 5.68], [6.41, 12.07, 7.37], [3.52, 12.69, 1.75], [4.94, 9.67, 14.04], [11.37, 5.36, 5.08], [12.42, 4.16, 11.21], [8.46, 6.83, 12.7], [6.17, 9.04, 10.64], [11.01, 1.66, 4.27]], "Si": [[7.02, 2.01, 12.64], [7.83, 12.46, 0.32], [12.46, 7.5, 13.96], [7.71, 10.54, 11.57], [12.54, 5.73, 1.33], [1.95, 3.72, 7.4], [4.45, 1.07, 6.8], [8.81, 8.51, 0.33], [9.92, 7.54, 10.96], [9.2, 2.83, 12.15], [9.87, 9.95, 10.91], [9.86, 11.27, 9.0], [6.12, 7.08, 12.0], [6.1, 7.87, 8.56], [11.22, 10.96, 12.58], [1.54, 3.15, 9.66], [8.97, 4.66, 13.63], [3.58, 14.05, 8.67], [7.3, 10.25, 13.85]], "Te": [[6.87, 0.37, 6.43], [6.69, 8.12, 4.1], [4.32, 10.22, 2.3], [2.46, 0.99, 12.84], [5.26, 1.75, 2.25], [5.93, 2.08, 10.27], [13.52, 11.58, 11.66], [0.82, 8.1, 13.94], [1.12, 4.65, 11.74], [6.53, 3.96, 0.04], [2.49, 9.33, 8.75], [13.69, 13.46, 4.5], [7.73, 12.86, 2.78], [4.76, 10.97, 5.71], [11.86, 3.17, 6.44], [0.9, 12.29, 1.49], [11.37, 12.96, 1.81], [10.16, 13.59, 5.49], [11.38, 6.84, 7.36], [2.61, 7.43, 3.14], [13.77, 1.57, 9.82], [4.61, 6.09, 10.06], [8.45, 2.66, 4.19], [13.53, 7.98, 10.14], [9.24, 13.63, 9.8], [2.83, 0.87, 4.87], [4.9, 4.77, 4.95], [10.6, 8.67, 3.91], [1.2, 4.89, 3.56], [1.25, 6.14, 7.26], [11.04, 1.2, 12.84], [8.31, 10.25, 7.25], [0.36, 9.64, 5.7], [1.5, 12.77, 7.91], [9.8, 3.39, 9.71], [4.71, 7.07, 14.08], [12.21, 11.56, 8.16], [13.92, 2.08, 1.33]]}}, "density": {"method": "The volume that VASP's r²SCAN+rVV10 gave after the learned potential's quench.", "known_error": "It was about 4% under the measured density in 32 chalcogenide glasses and films.", "g_per_cm3": 4.98}, "thermal_conductivity": {"method": "Calculated by the harmonic theory of Allen and Feldman, in r²SCAN+rVV10 without spin, by our plane-wave PAW DFT code. That relaxed the cell's atoms again at its volume, to 0.003 eV/Å, and found its force constants by perturbation theory, at 300 eV and Γ. They were interpolated to 4×4×4 wavevectors. The long-ranged forces of the Born charges are left out in this cell, where the filled and empty levels at that k-point, which may be a defect's, lie within 0.5 eV, and the levels there are smeared by 0.05 eV. A mode's diffusivity sums its couplings to the others by the heat flux, and we gave that sum's delta function a Gaussian's standard deviation of 0.42 meV, which is four spacings of the lower half of the modes. The modes have Bose–Einstein statistics, and the structure is frozen at every temperature. Anharmonicity, the long free paths of sound waves, any electrons' heat and a film's interfaces are left out.", "known_error": "It usually reads low, and it failed its check on changes. For about 35 chalcogenide glasses and films at room temperature, it gave a median of about 0.75 of the measured value, and 0.6 to 1.15 for eight in ten. Most bulk selenides read about 0.7, as did Ge₂Sb₂Te₅, the best-measured film, while one laboratory's films and two Te-rich glasses mostly read high. It followed the changes among bulk Ge–Ga–Se glasses, but among like tellurides it did worse than assuming none. Other temperatures are unchecked, and many such glasses soften or crystallise below 600 K.", "at_300_k_w_per_m_k": 0.181, "along_x_y_and_z_at_300_k_w_per_m_k": [0.18, 0.191, 0.173], "by_temperature_w_per_m_k": {"100 K": 0.163, "150 K": 0.173, "200 K": 0.178, "250 K": 0.18, "300 K": 0.181, "400 K": 0.182, "500 K": 0.183, "600 K": 0.183}}, "run_times": ["r²SCAN+rVV10 relaxation, perturbation theory and Allen–Feldman sums in our DFT code (100 atoms): 804 s on 16 vCPUs (AMD EPYC)."]}